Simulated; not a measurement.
{"formula": "Sb3AsS6", "space_group": "Pmc2_1", "property": "surface energy and band edges", "of": {"face": "(0 1 2)", "terminations": ["2 Sb, with 2 S at 0.22 Å, 2 S (out of SbS2) at 0.40 Å, S at 0.73 Å, As at 1.74 Å, Sb at 2.21 Å, half a plane of S at 2.32 Å and AsS2 at 2.47 Å beneath it as cut", "half a plane of S, with S at 0.55 Å, Sb at 1.55 Å, Sb (out of SbS2) at 1.96 Å and S at 3.50 Å beneath it as cut"]}, "method": {"name": "r²SCAN+rVV10 on a slab", "program": "dft"}, "notes": ["The cut isn't flat, but goes round some atoms.", "The cut breaks only long contacts, 2.1 Sb–S (3.13 Å) per nm², for the two new faces together.", "The slab's two sides differ, so its energy and stress are their means, and any pair of numbers is in the order of the terminations.", "The slab is bare and stoichiometric. A learned potential (PET-OMat) chose its cut.", "The values leave out spin–orbit coupling.", "The remaining notes are on the crystal's structure and ground state.", "Without spin–orbit coupling, a narrow gap in r²SCAN+rVV10 of a compound of Sb, Te, Hg or Tl can be too wide as well as too narrow."], "caution": "Some of these results are doubtful; see the notes after them.", "values": {"mean_surface_energy_J_per_m2": null, "ionisation_energy_eV": null, "electron_affinity_eV": null}, "structure": {"cell": {"a": 3.766, "b": 11.061, "c": 11.528}, "sites": [["Sb", "2a", 0, 0.0827, 0], ["Sb", "2a", 0, 0.2861, 0.3198], ["Sb", "2b", 0.5, 0.2232, 0.6129], ["As", "2b", 0.5, 0.4296, 0.9162], ["S", "2a", 0, 0.0628, 0.6706], ["S", "2a", 0, 0.3148, 0.8452], ["S", "2a", 0, 0.3834, 0.512], ["S", "2b", 0.5, 0.1324, 0.4167], ["S", "2b", 0.5, 0.1965, 0.0947], ["S", "2b", 0.5, 0.4495, 0.257]], "relaxed_in": "r²SCAN+rVV10", "starting_structure": "a calculated one from the Materials Project", "slab": {"atoms": 80, "thickness_A": 20.4, "surface_cell": {"a": 3.77, "b": 24.94, "gamma": 90.0}}}, "ground_state": {"method": "r²SCAN+rVV10", "program": "dft", "energy_above_hull_meV_per_atom": 20, "magnetic_order": "none"}, "notes_on_the_results": {"notes": ["As cut, the slab has an electric field inside, from a polar cut or from charge that passes between its sides, and it wasn't relaxed. Another termination of this face needn't have one. Such a field tilts a slab's levels, and makes its energy depend on its thickness. So its figures are unreliable, and none is given as a value."], "on_the_method": {"known_error": "None applies, since it gives no value."}}, "run_times": {"this_property": ["The learned potential PET-OMat, first guess at the structure, which DFT may not use (20 atoms): 8 s on 4 vCPUs (Intel Xeon).", "The learned potential PET-OMat, screening and relaxations of candidate slabs, 6 runs: from 39 s (at most 128 atoms, 1 face) to 7.2 min (at most 128 atoms, 13 faces) on 16 vCPUs (AMD EPYC), summing to 20 min.", "r²SCAN+rVV10 single point, 9 runs: from 24 s (20 atoms, 96 k-points) to 2.4 min (100 atoms, 6 k-points, cell with vacuum) on 16 vCPUs (AMD EPYC), summing to 9.3 min.", "r²SCAN+rVV10 single point, 9 runs (20 atoms): from 23 s (36 k-points) to 47 s (12 k-points, cell with vacuum) on 4 vCPUs (AMD EPYC), summing to 4.9 min.", "r²SCAN+rVV10 relaxation in a fixed cell (20 atoms, 10 k-points, cell with vacuum, 11 steps): 59 s on 4 vCPUs (AMD EPYC 9R45).", "r²SCAN+rVV10 relaxation in a fixed cell, 3 runs (10 k-points, cell with vacuum): from 22 s (20 atoms, 5 steps) to 47 s (40 atoms, 9 steps) on 16 vCPUs (AMD EPYC), summing to 1.9 min.", "r²SCAN+rVV10 single point with band energies, 2 runs (40 atoms, bands at 21 k-points, cell with vacuum): 62 s (12 k-points) and 67 s (24 k-points) on 16 vCPUs (AMD EPYC).", "r²SCAN+rVV10 single point with band energies, 2 runs (20 atoms, bands at 1 k-point): 23 s (32 k-points) and 23 s (24 k-points) on 4 vCPUs (AMD EPYC).", "HSE06 single point with band energies (20 atoms, 32 k-points, bands at 1 k-point): 30 s on 32 vCPUs (AMD EPYC).", "HSE06 single point, 2 runs (20 atoms, cell with vacuum): 6.3 min (8 k-points) and 9.2 min (10 k-points) on 16 vCPUs (AMD EPYC).", "Together these used 14 vCPU-hours.", "These runs were for 8 cuts of its faces together."]}}